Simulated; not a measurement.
{"reaction": "TaF4I → TaF3I + F", "what": "Loss of F from tetrafluoroiodotantalum as a radical, in the gas", "about": "Each species is calculated as one uncharged molecule in vacuum, in its lowest form found, whatever its form in a real solid, liquid or vapour. Molecules are chosen to fill series, and some have never been made.", "series": ["Loss of F from TaF4Z as a radical, in the gas"], "method": {"program": "The DFT code, in Gaussian basis sets, with all electrons and scalar relativity (X2C).", "structures": "Shapes, conformers and spins were searched with the learned potential OrbMol-v2. The lowest few of each spin were then relaxed in PBE0-D3(BJ), which also gave the harmonic vibrations. That used x2c-TZVPPall on C and H, and the energies' basis on other atoms.", "energies": "Single points on those structures, each with a search for lower electronic states, in x2c-TZVPPall (quadruple zeta from K on) with added diffuse functions, and with no counterpoise correction. Open shells are unrestricted, and so is a singlet where that lowers it. Each species has the spin that is lowest in ωB97M-V, which is the main method. ωB97M(2) is a double hybrid. Its second-order term can fail badly for a partly filled d shell, above all in the first row.", "CCSD(T)": "On restricted Hartree–Fock orbitals, in x2c-TZVPPall, plus MP2's change on going to x2c-QZVPPall with added diffuse functions. Hf to Hg instead have cc-pwCVTZ-PP and cc-pwCVQZ-PP, with core potentials. The valence is correlated, with any shells just under it, and the rest is frozen. It isn't extrapolated to a complete basis.", "thermal_terms": "An ideal gas at 1 bar, of rigid rotors with PBE0-D3(BJ)'s unscaled harmonic vibrations. The entropy of modes under about 100 cm⁻¹ is damped by Grimme's formula. Only one conformer counts, so entropies and free energies of floppy molecules are rough. All the methods share these terms, and the spin–orbit shift.", "charges_and_bond_orders": "Intrinsic charges and spin populations come from the DFT code's own form of intrinsic atomic orbitals, and bond orders are Wiberg–Mayer indices in similar orbitals.", "spin_orbit_coupling": "Its shift is that of self-consistent two-component PBE0, in a triple-zeta basis with spin–orbit core potentials on heavy atoms. A light degenerate radical has its first-order lowering instead, and a free F, Cl or Br atom has its hydride's shift plus that lowering (an atom's from the DFT code's built-in PBE atom)."}, "check_against_measurements": "On 30 measured transition metals' bond enthalpies (nearly all to F, Cl or methyl, and none of them to Zr or Hf), ωB97M-V is off by a mean of 18 kJ/mol (4.8%), and passes the marks that were set beforehand. Its changes between like molecules are 23% off, and 47 of the 49 clear ones have the right sign. The other methods' mean errors are PBE0-D3(BJ) 3.7%, r²SCAN-D4 6.2%, ωB97M(2) 5.3%, CCSD(T) 3.8% on 25. CCSD(T)'s leaves out 1 case with a free Cu atom or opposed spins, withheld by a rule made after this check showed that such values can be far off.", "check_of_the_search": "Of 139 random reactions that were searched again, with 2.5 times the effort and other random starts, 0 of 263 species and 2 of 32 saddles came out over 4 kJ/mol lower. The largest fall in a barrier was 41 kJ/mol (13%). The reaction enthalpies moved by a mean of 0.1 kJ/mol (0.04%). That leaves out 1 whose repeat hadn't ended.", "products_less_reactants": {"enthalpy_at_298_K_kJ_per_mol": {"ωB97M-V": 558.2, "PBE0-D3(BJ)": 551.9, "r²SCAN-D4": 574.2, "ωB97M(2)": 564.6, "CCSD(T)": 571.1}, "agreement": "The 5 values agree on its sign. They span 22 kJ/mol, or 4% of ωB97M-V's.", "its_parts_kJ_per_mol": {"ωB97M-V electronic energy": 565.2, "spin–orbit shift": -3.4, "PBE0-D3(BJ) zero-point energy": -7.3, "heating to 298 K": 3.7}, "PBE0-D3(BJ)_entropy_at_298_K_J_per_mol_K": 152, "ωB97M-V_Gibbs_energy_at_1_bar_kJ_per_mol": {"298 K": 513, "500 K": 481, "700 K": 450}, "D3(BJ)_dispersion's_part_of_PBE0's_value_kJ_per_mol": 2.9}, "the_broken_bond_in_PBE0-D3(BJ)": {"ligand": "F", "distances_Å": {"Ta–F": 1.871}, "bond_order": 0.81, "relaxed_force_constant_N_per_m": 446, "ligand's_intrinsic_charge_e": -0.47, "ligand's_Bader_charge_e": -0.67, "electronic_energy_to_part_the_unrelaxed_fragments_kJ_per_mol": 625, "their_relaxation_afterwards_kJ_per_mol": {"the rest": -66, "the ligand": 0}}, "ceilings_on_the_rate": {"method": "A rough ceiling, as no path was searched: the equilibrium constant, times the rate at which the two products would rejoin if every collision of hard spheres 5 Å across did so, and at most kT/h. A barrier to rejoining, a change of spin or the need to line up makes the real rate lower, perhaps by powers of ten. It's the forward rate alone, in the high-pressure limit, so a small molecule at a reactor's pressure can be far slower, and a surface far faster. The rates aren't checked against measurements, and an error of 10 kJ/mol changes one 8-fold at 300 °C. The methods share their entropies, whose error can be tenfold too, and isn't in the spread.", "200 °C": {"log10_of_the_rate_per_s": {"ωB97M-V": -43.7, "PBE0-D3(BJ)": -43.0, "r²SCAN-D4": -45.4, "ωB97M(2)": -44.4, "CCSD(T)": -45.1}, "spread_across_methods_in_powers_of_ten": 2.5, "in_ωB97M-V": {"set_by": "the products' parting", "ΔH_kJ_per_mol": 559, "log10_of_the_prefactor_of_exp(−ΔH/RT)_per_s": 18.0}}, "300 °C": {"log10_of_the_rate_per_s": {"ωB97M-V": -32.9, "PBE0-D3(BJ)": -32.3, "r²SCAN-D4": -34.4, "ωB97M(2)": -33.5, "CCSD(T)": -34.1}, "spread_across_methods_in_powers_of_ten": 2.0, "in_ωB97M-V": {"set_by": "the products' parting", "ΔH_kJ_per_mol": 559, "log10_of_the_prefactor_of_exp(−ΔH/RT)_per_s": 18.0}}, "400 °C": {"log10_of_the_rate_per_s": {"ωB97M-V": -25.4, "PBE0-D3(BJ)": -24.9, "r²SCAN-D4": -26.6, "ωB97M(2)": -25.9, "CCSD(T)": -26.4}, "spread_across_methods_in_powers_of_ten": 1.7, "in_ωB97M-V": {"set_by": "the products' parting", "ΔH_kJ_per_mol": 559, "log10_of_the_prefactor_of_exp(−ΔH/RT)_per_s": 18.0}}}, "species": [{"species": "TaF4I", "name": "tetrafluoroiodotantalum", "formula": "F4ITa", "spin": "singlet", "starts_relaxed": {"by the learned potential": 16, "by DFT, until clearly higher": 4}, "in_PBE0-D3(BJ)": {"bonds_to_the_centre": [{"ligand": "F", "count": 2, "distances_Å": {"Ta–F": 1.841}, "bond_order": 0.87, "relaxed_force_constant_N_per_m": 470, "ligand's_intrinsic_charge_e": -0.43}, {"ligand": "F", "count": 2, "distances_Å": {"Ta–F": 1.871}, "bond_order": 0.81, "relaxed_force_constant_N_per_m": 446, "ligand's_intrinsic_charge_e": -0.47}, {"ligand": "I", "count": 1, "distances_Å": {"Ta–I": 2.63}, "bond_order": 1.16, "relaxed_force_constant_N_per_m": 179, "ligand's_intrinsic_charge_e": -0.18}], "angles_degrees": {"F–Ta–F": [88, 127, 171], "F–Ta–I": [94, 117]}, "centre's_charge_e": {"intrinsic": 1.97, "Bader": 3.0}, "dipole_moment_D": 1.39, "highest_filled_level_eV": -8.75, "orbital_gap_eV": 5.82, "zero_point_energy_kJ_per_mol": 25.1, "entropy_at_298_K_J_per_mol_K": 389, "strongest_harmonic_infrared_bands_[cm⁻¹,km/mol]": [[179, 19], [243, 43], [660, 239], [704, 157], [729, 108]], "atoms_Å": "Ta 0.000 0.000 0.000; F -1.246 -1.044 -0.865; F 1.332 -1.005 -0.846; F 0.812 1.515 -0.660; F -1.410 1.083 0.583; I 0.690 -0.751 2.424"}}, {"species": "TaF3I", "name": "trifluoroiodotantalum", "formula": "F3ITa", "spin": "doublet", "⟨S²⟩_in_ωB97M-V": 0.752, "starts_relaxed": {"by the learned potential": 16, "by DFT, until clearly higher": 5}, "in_PBE0-D3(BJ)": {"bonds_to_the_centre": [{"ligand": "F", "count": 3, "distances_Å": {"Ta–F": 1.855}, "bond_order": 0.86, "relaxed_force_constant_N_per_m": 465, "ligand's_intrinsic_charge_e": -0.45}, {"ligand": "I", "count": 1, "distances_Å": {"Ta–I": 2.646}, "bond_order": 1.1, "relaxed_force_constant_N_per_m": 184, "ligand's_intrinsic_charge_e": -0.26}], "angles_degrees": {"F–Ta–F": [98, 137], "F–Ta–I": [99, 132]}, "centre's_charge_e": {"intrinsic": 1.63, "Bader": 2.47}, "centre's_intrinsic_spin_population": 0.94, "dipole_moment_D": 0.46, "highest_filled_level_eV": -6.21, "orbital_gap_eV": 3.76, "zero_point_energy_kJ_per_mol": 17.8, "entropy_at_298_K_J_per_mol_K": 382, "strongest_harmonic_infrared_bands_[cm⁻¹,km/mol]": [[145, 17], [210, 38], [671, 106], [679, 172], [700, 98]], "atoms_Å": "Ta 0.000 0.000 0.000; F 0.092 1.761 -0.575; F -1.319 0.220 1.286; F 1.817 -0.370 -0.023; I -0.903 -2.192 -1.176"}}, {"species": "F", "name": "fluorine atom", "formula": "F", "smiles": "[F]", "spin": "doublet", "⟨S²⟩_in_ωB97M-V": 0.752}], "run_times": ["search over shapes, conformers and spins, with the learned potential OrbMol-v2, 2 runs (5 to 6 atoms): 13 s each on 4 vCPUs (Intel Xeon).", "PBE0-D3(BJ) relaxations and vibrations, in the DFT code, 3 runs (1 to 6 atoms): 4 to 2,129 s each on 4 vCPUs (AMD EPYC).", "single points in four functionals, with PBE0's charges and bond orders, in the DFT code, 3 runs (1 to 6 atoms): 3 to 205 s each on 4 vCPUs (AMD EPYC).", "PBE0 single points without and with spin–orbit coupling, in the DFT code, 3 runs (2 to 6 atoms): 3 to 57 s each on 4 vCPUs (AMD EPYC).", "CCSD(T) in a triple-zeta basis, and MP2 in a quadruple-zeta one, in the DFT code, 2 runs (5 to 6 atoms): 86 to 337 s each on 16 vCPUs (AMD EPYC).", "CCSD(T) in a triple-zeta basis, and MP2 in a quadruple-zeta one, in the DFT code (1 atoms): 4 s on 4 vCPUs (AMD EPYC).", "PBE0-D3(BJ) single points of the two unrelaxed fragments, in the DFT code (5 atoms): 31 s on 4 vCPUs (AMD EPYC)."]}